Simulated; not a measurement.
{"formula": "LaMgAuGa2", "space_group": "Imm2", "property": "orbital make-up of the electronic states", "method": {"name": "r²SCAN, with Löwdin's projections of the states", "program": "our DFT code", "known_error": "In our tests on 61 crystals, our DFT code and VASP agreed within 0.05 eV on a centre and 1 point on a share nine times in ten, but another choice of orbitals often changes a share by 10 to 60% of itself, and typically moves a centre by 0.1 eV, or by 0.3 for an early metal's d and 0.7 for a metal's p."}, "notes": ["Our DFT code projects the states on free atoms' orbitals, made orthogonal by Löwdin's method, and our own script averages over energy, so counts and shares are approximate.", "A shell's centre is the mean energy of the middle 80% of its filled states, over all its element's atoms, and its marks are the means around their 10% and 90% points. Its count includes its share of the bonds, so a formally empty shell has one too.", "Energies are from the Fermi level, and states are counted down to −12 eV, or −17 for La 5d, Ga 4s and Ga 4p. A shell may have gaps between its marks, so its centre is a mean and needn't be a level. Weight in a distant band can pull a mark far out, and the centre too.", "Densities of states are of both spins, and are converged to about 5%, except beside narrow peaks and in dips. Those at the Fermi level are averaged over about 0.1 eV, so beside a steep edge they take in its tail.", "The rest of the states lies in shells that aren't named, such as most elements' outer s, or in no orbital, as between the atoms. Most metals' empty p shells aren't projected on, so their neighbours' counts and shares take in part of that weight.", "The d shell of La is wide enough to take in part of the neighbours' states, so its weight in the filled states and at the Fermi level can be too high.", "The f shell of La is empty in the free atom, so its count is mixed in from other states, and its weight in the filled states and at the Fermi level depends much on the projection.", "These states are calculated without spin–orbit coupling, which would split Au 5d."], "values": {"filled_shells": {"La 5d": {"electrons_per_atom": 2.2, "centre_eV": -2.2, "lower_mark_eV": -6.5, "upper_mark_eV": -0.3}, "La 4f": {"electrons_per_atom": 0.2, "centre_eV": -1.62, "lower_mark_eV": -5.2, "upper_mark_eV": -0.2}, "Au 5d": {"electrons_per_atom": 9.6, "centre_eV": -5.15, "lower_mark_eV": -5.8, "upper_mark_eV": -4.3}, "Ga 4s": {"electrons_per_atom": 1.2, "centre_eV": -6.46, "lower_mark_eV": -8.8, "upper_mark_eV": -2.3}, "Ga 4p": {"electrons_per_atom": 2.5, "centre_eV": -2.62, "lower_mark_eV": -6.5, "upper_mark_eV": -0.6}}, "states_at_the_fermi_level_per_eV_per_atom": 0.41, "mean_states_per_eV_per_atom_in_ranges_from_the_fermi_level": {"−1.5 to 0 eV": 0.51, "−0.3 to 0 eV": 0.4, "0 to 0.3 eV": 0.42, "0 to 1.5 eV": 0.42}, "shares_at_the_fermi_level_percent": {"La 5d": 41, "Ga 4p": 31, "La 4f": 5, "Au 5d": 4, "Ga 4s": 3, "the rest": 16}, "states_at_the_fermi_level_per_eV_per_atom_of_its_element": {"La 5d": 0.83, "La 4f": 0.094, "Au 5d": 0.08, "Ga 4s": 0.032, "Ga 4p": 0.32}}, "structure": {"cell": {"a": 4.268, "b": 4.392, "c": 11.463}, "sites": [["La", "2a", 0, 0, 0], ["Mg", "2b", 0, 0.5, 0.2573], ["Au", "2a", 0, 0, 0.6209], ["Ga", "2a", 0, 0, 0.3975], ["Ga", "2b", 0, 0.5, 0.7571]], "relaxed_in": "r²SCAN", "starting_structure": "a calculated one from the Alexandria database"}, "ground_state": {"method": "r²SCAN", "program": "our DFT code", "energy_above_hull_meV_per_atom": 40, "magnetic_order": "none"}, "notes_on_the_results": {"notes": ["Within 1.5 eV of the Fermi level the density of states, per eV and atom and averaged over about 0.1 eV, is highest (0.75) at −0.80 eV. It stays above half of that from −2.38 to +0.33 eV, which reaches beyond those 1.5 eV. Within 1.5 eV of the Fermi level it is lowest (0.22) at +0.65 eV."]}, "run_times": {"this_property": ["Our DFT code, r²SCAN single point with density of states (5 atoms, 9×9×9 k-mesh, 17×17×17 k-mesh for the density of states): 35 s on 16 vCPUs (AMD EPYC)."]}}